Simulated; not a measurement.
{"formula": "SrHgAl2Br8", "space_group": "R-3", "property": "orbital make-up of the electronic states", "method": {"name": "r²SCAN+rVV10, with Löwdin's projections of the states", "program": "our DFT code", "known_error": "In our tests on 61 crystals, our DFT code and VASP agreed within 0.05 eV on a centre and 1 point on a share nine times in ten, but another choice of orbitals often changes a share by 10 to 60% of itself, and typically moves a centre by 0.1 eV, or by 0.3 for an early metal's d and 0.7 for a metal's p."}, "notes": ["Our DFT code projects the states on free atoms' orbitals, made orthogonal by Löwdin's method, and our own script averages over energy, so counts and shares are approximate.", "A shell's centre is the mean energy of the middle 80% of its filled states, over all its element's atoms, and its marks are the means around their 10% and 90% points. Its count includes its share of the bonds, so a formally empty shell has one too.", "Energies are from the valence-band top, and states are counted down to −17 eV. A shell may have gaps between its marks, so its centre is a mean and needn't be a level. Weight in a distant band can pull a mark far out, and the centre too.", "The shares of the highest filled and the lowest empty state are means over any states that are degenerate with them. Those within 0.3 eV can differ, since a flatter band nearby can outweigh that state.", "The empty d shell of Sr is projected on for the shares, and not for the counts.", "The d shell of Sr is wide enough to take in part of the neighbours' states, so its weight in the filled states can be too high.", "These states are calculated without spin–orbit coupling, which would split Br 4p and Hg 5d.", "The remaining notes are on the crystal's structure and ground state.", "The gap of a halide in r²SCAN+rVV10 is typically 25 to 35% too narrow, by our tests."], "caution": "Some of these results are doubtful; see the notes after them.", "structure": {"cell": {"a": 6.864, "c": 29.109}, "sites": [["Sr", "3a", 0, 0, 0], ["Hg", "3b", 0, 0, 0.5], ["Al", "6c", 0, 0, 0.2431], ["Br", "6c", 0, 0, 0.1661], ["Br", "18f", 0.0023, 0.3669, 0.9397]], "relaxed_in": "r²SCAN+rVV10", "starting_structure": "a calculated one from the Alexandria database"}, "values": {"filled_shells": {"Hg 5d": {"electrons_per_atom": 10.0, "centre_eV": -3.84, "lower_mark_eV": -4.0, "upper_mark_eV": -3.7}, "Al 3p": {"electrons_per_atom": 1.5, "centre_eV": null, "lower_mark_eV": null, "upper_mark_eV": -3.1}, "Br 4p": {"electrons_per_atom": 5.5, "centre_eV": -2.93, "lower_mark_eV": -4.8, "upper_mark_eV": -1.6}}, "shares_within_0.3_eV_of_the_valence_band_top_percent": {"Br 4p": 17, "the rest": 82}, "shares_within_0.3_eV_of_the_conduction_band_bottom_percent": {"Sr 4d": 38, "Br 4p": 13, "Al 3p": 1, "the rest": 47}, "shares_of_the_highest_filled_state_percent": {"Br 4p": 18, "the rest": 82}, "shares_of_the_lowest_empty_state_percent": {"Br 4p": 16, "Al 3p": 1, "Sr 4d": 1, "the rest": 82}}, "ground_state": {"method": "r²SCAN+rVV10", "program": "our DFT code", "energy_above_hull_meV_per_atom": 66, "magnetic_order": "none"}, "notes_on_the_results": {"notes": ["Part of Al 3p lies far down, among the s bands, which pull its lower mark down to −15.3 eV, and can pull its centre too, which comes out at −7.75 eV, so neither is given as a value.", "The rest of the states lies in shells that aren't named, such as most elements' outer s, or in no orbital, as between the atoms. At the valence-band top and conduction-band bottom it is so large that the named shells are a poor description. Most metals' empty p shells aren't projected on, so their neighbours' counts and shares take in part of that weight.", "The remaining notes are on the crystal's structure and ground state.", "The crystal's relaxation moved far from the starting structure.", "The crystal's strongest bonds, judged by their lengths, formed layers before its relaxation, and now form a three-dimensional network."]}, "run_times": {"this_property": ["Our DFT code, r²SCAN+rVV10 single point with density of states, 2 runs (12 atoms, 5×5×5 k-mesh, 10×10×10 k-mesh for the density of states): 29 to 57 s each on 16 vCPUs (Intel Xeon).", "Of these, the runs added for the analysis of the shells (methods run: r²SCAN+rVV10) used 7.7 vCPU-minutes.", "Of these, the runs added for the analysis of the band edges (methods run: r²SCAN+rVV10) used 15 vCPU-minutes.", "A calculation may also rest on runs that weren't added for it."]}}